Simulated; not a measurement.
{"formula": "AlV2O4", "space_group": "I4_1/amd", "property": "vacancy", "of": {"defect": "Al vacancy", "charge": 0}, "method": {"name": "r²SCAN+U (U = 1 eV on V) supercell, relaxed in a fixed cell", "program": "dft"}, "notes": ["The remaining notes are on the crystal's structure and ground state.", "r²SCAN+U can choose the wrong magnetic order, or give one to a crystal that really has none."], "caution": "The crystal's structure or ground state is in some doubt; see the notes after the results.", "structure": {"origin_choice": 2, "cell": {"a": 5.807, "c": 8.381}, "sites": [["Al", "4a", 0, 0.75, 0.125], ["V", "8d", 0, 0, 0.5], ["O", "16h", 0, -0.0014, 0.2494]], "relaxed_in": "r²SCAN+U (U = 1 eV on V)", "starting_structure": "a calculated one from the Materials Project"}, "values": {"formation_energy_with_its_atom_put_in_its_element_eV": null, "element_as": null, "change_of_net_moment_muB": null}, "ground_state": {"method": "r²SCAN+U", "program": "dft", "energy_above_hull_meV_per_atom": 0, "magnetic_order": "antiferromagnetic"}, "notes_on_the_results": {"notes": ["Its energy isn't settled. The crystal itself has a lower form, into which the defect lets it relax. With the atom put back, the supercell of 84 atoms relaxes to 4 meV per atom under the crystal, or 0.31 eV in all. There V has moved furthest, by 0.06 Å, and to within 0.1 Å the space group is Cm. In a supercell of 84 atoms that repeats every 10.1 Å, the calculation gave 5.39 eV for the vacancy, against fcc Al (space group Fm-3m). The vacancy is set against the supercell relaxed without it, which lies 0.31 eV under the undistorted crystal. The cell's net moment changed by 1.03 μB. A lone vacancy's energy in this crystal may be very different, so nothing here counts as a value. A learned potential (PET-OMat) gave DFT its first guess.", "The remaining notes are on the crystal's structure and ground state.", "The crystal comes out as a metal with its U, which suits insulators: a U favours moments, and an order of charges or orbitals that would open a gap can be missed."]}, "run_times": {"this_property": ["The learned potential PET-OMat, relaxations of a supercell with a vacancy (83 atoms, 1 defect position): 55 s on 16 vCPUs (Intel Xeon).", "r²SCAN+U relaxation in a fixed cell, 4 runs (16 k-points, spin-polarised): from 4.1 min (83 atoms, 8 steps) to 6.2 min (83 atoms, 10 steps) on 16 vCPUs (AMD EPYC), summing to 20 min.", "r²SCAN+U single point (14 atoms, 96 k-points, spin-polarised): 11 s on 4 vCPUs (AMD EPYC).", "r²SCAN+U single point, 3 runs (spin-polarised): from 29 s (14 atoms, 360 k-points) to 4.8 min (84 atoms, 60 k-points) on 16 vCPUs (AMD EPYC), summing to 8.8 min.", "Together these used 7.8 vCPU-hours.", "Its runs, timed or not, include those on the perfect crystal, but not any shared ones behind its element's energy."]}}